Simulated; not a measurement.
{"formula": "TiMoC2", "space_group": "R3m", "property": "vacancy", "of": {"defect": "C vacancy", "site": ["C", "3a", 0, 0, 0.4226], "charge": 0}, "method": {"name": "r²SCAN supercell, relaxed in a fixed cell", "program": "dft", "known_error": "In 25 pure metals the vacancy's energy was 0.3 eV from the measured one on average and up to 1.1 eV off; no alloy or metallic compound was checked, and of magnetic compounds only two oxides, whose O vacancies were 0.3 and 0.9 eV too high."}, "notes": ["It is in a supercell of 100 atoms that repeats every 10.1 Å.", "In the compound the chemical potential of C is at most its element's, and wherever it is lower, the vacancy costs less by as much.", "An element's sites are numbered in the order in which the structure lists them."], "values": {"formation_energy_with_its_atom_put_in_its_element_eV": 1.91, "the_same_with_no_atom_moved_eV": 2.29, "element_as": "graphite (space group P6_3/mmc)", "change_of_net_moment_muB": 0.0}, "structure": {"cell": {"a": 3.005, "c": 15.748}, "sites": [["Ti", "3a", 0, 0, 0], ["Mo", "3a", 0, 0, 0.1758], ["C", "3a", 0, 0, 0.4226], ["C", "3a", 0, 0, 0.5902]], "relaxed_in": "r²SCAN", "starting_structure": "a calculated one from the Alexandria database"}, "ground_state": {"method": "r²SCAN", "program": "dft", "energy_above_hull_meV_per_atom": 53, "magnetic_order": "none"}, "notes_on_the_results": {"notes": ["Of the sites that DFT relaxed, the cheapest is C1.", "Relaxing moves the nearest atoms: 3 Mo by 0.05 Å outwards; 3 Ti by 0.09 Å outwards; 1 C by 0.07 Å inwards.", "A learned potential (PET-OMat) gave DFT its first guesses, and found no other low minimum by pushing the atoms around this vacancy. Also relaxed: C2, 0.40 eV higher (its largest move is Ti's 0.06 Å). That comparison is only on the relaxation's coarser k-points.", "The remaining notes are on the crystal's structure and ground state.", "The crystal lies 53 meV per atom above another structure of this formula, one from our own calculations in space group P6_3/mmc."]}, "run_times": {"this_property": ["The learned potential PET-OMat, relaxations of a supercell with a vacancy (99 atoms, 2 defect positions): 42 s on 16 vCPUs (AMD EPYC).", "r²SCAN relaxation in a fixed cell, 3 runs (3×3×3 k-mesh): from 33 s (99 atoms, 5 steps) to 93 s (100 atoms, 5 steps) on 16 vCPUs, summing to 3.0 min.", "r²SCAN single point, 8 runs: from 24 s (4 atoms, 4,375 k-points) to 6.3 min (99 atoms, 3×3×3 k-mesh, spin-polarised) on 16 vCPUs (Intel Xeon), summing to 23 min.", "r²SCAN single point (4 atoms, 675 k-points): 9 s on 4 vCPUs (Intel Xeon).", "Together these used 7.0 vCPU-hours.", "Its runs, timed or not, include those on the perfect crystal, but not any shared ones behind its element's energy."]}}